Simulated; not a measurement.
{"formula": "ZnSiAs2", "space_group": "I-42d", "property": "point defect", "of": {"defect": "Zn vacancy"}, "method": {"name": "r²SCAN supercell at one k-point, searched from several starting structures in PBEsol, corrected for its size, and set against HSE06's band edges", "program": "VASP 6.6.1, with our DFT code for the band edges and the permittivity, and pydefect 0.10.1 for the correction", "known_error": "This sort of defect wasn't checked systematically, but donors' levels deeper than 0.1 eV were 0.4 eV from measured ones on average, and anion vacancies' 0.6 eV; formation energies were 0.5 eV off for Schottky and Frenkel pairs, nearly all in halides, and a like calculation of neutral oxygen vacancies was 0.8 eV off."}, "notes": ["Charges from +2 to −2 were calculated, in a supercell of 48 atoms whose images lie 10.4 Å apart. There, at one mean-value k-point, away from Γ, VASP relaxed twelve defect structures with PBEsol, and then, with r²SCAN, the best at each charge that the defect held. A relaxation stops, often at its first step in the second functional, once it is predicted to gain under 4 meV more in the first or 8 meV in the second, and that gain is counted. One that runs out of steps may have up to 50 meV left. The size correction (after Kumagai and Oba) uses a static permittivity of 12.6.", "At a charge of 0 or above, the vacancy's holes can bond the anions around it in many ways. So further starting structures brought those anions together, or moved one towards the empty site. The most promising new structures, if any, were also relaxed in r²SCAN, and count where it finds them clearly lower. A still lower one isn't ruled out.", "Only the nearest neighbours are listed, so longer bonds may be left out.", "The remaining notes are on the crystal's structure and ground state.", "The gap in r²SCAN is typically 20 to 30% too narrow, by our tests."], "caution": "Some of these results are doubtful; see the notes after them.", "structure": {"cell": {"a": 5.606, "c": 10.926}, "sites": [["Zn", "4a", 0, 0, 0], ["Si", "4b", 0, 0, 0.5], ["As", "8d", 0.2628, 0.25, 0.125]], "relaxed_in": "r²SCAN", "starting_structure": "a calculated one from the Materials Project"}, "values": {"host_band_gap_eV": 1.77, "stable_charges": [0, -1, -2], "further_charges_may_be_stable": true, "transition_levels": [{"charges": "0/-1", "above_valence_band_eV": null, "below_conduction_band_eV": null}, {"charges": "-1/-2", "above_valence_band_eV": 0.32, "below_conduction_band_eV": 1.45}], "formation_energy_with_fermi_level_at_valence_band_top_eV": {"+2": 2.59, "0": null, "-1": 2.36, "-2": 2.68}, "formation_energy_with_fermi_level_in_mid_gap_eV": 0.91, "growth_for_these_energies": {"favours_the_defect": "most", "chemical_potentials_from_elements_at_0_K_eV": {"Zn": -0.78}, "in_equilibrium_with": ["solid SiAs₂ from the Materials Project"]}, "opposite_growth": {"chemical_potentials_from_elements_at_0_K_eV": {"Zn": 0.0}, "in_equilibrium_with": ["elemental Zn"], "adds_to_formation_energy_eV": 0.78}, "unpaired_electrons": {"-1": 1, "-2": 0}}, "ground_state": {"method": "r²SCAN", "program": "our DFT code", "energy_above_hull_meV_per_atom": 0, "magnetic_order": "none"}, "notes_on_the_results": {"notes": ["Aligned by the mean electrostatic potential, HSE06's valence-band top lies 0.22 eV below r²SCAN's, and its conduction-band bottom 0.12 eV above r²SCAN's, whose gap is 1.43 eV with the supercell's settings. Unless it is said below, a deep level stays put while those edges move, so its depth changes by that edge's shift.", "The level (0/−1) isn't given: a further hole may well be held like the one before it, but this method can't show how deeply. It isn't known whether the defect can turn positive. At a charge of −1 the hole has a wide orbital made of the band's own states, so that hole's energy is counted from the valence-band top, and moves with it from r²SCAN to HSE06.", "At a charge of −2, its 4 nearest As (at first 2.45 Å away) move about 0.2 Å inwards. At a charge of −1, with one unpaired electron, its 4 nearest As (at first 2.45 Å away) move about 0.2 Å inwards.", "At a charge of +2 it or the atoms near it can rearrange, but the best such structure that was found misses being stable by 0.26 eV where it comes nearest: one As atom nearby moves 2.3 Å, into the empty site, and then has 3 As at 2.49 to 2.55 Å.", "The following capture's numbers are only for information, and aren't settled, since a carrier has a wide orbital, which so small a cell confines. At a charge of −1 the defect can capture an electron from the conduction-band bottom, which frees 1.45 eV. The atoms then move, by 1.0 amu^½ Å in mass-weighted distance, and give 0.12 eV to phonons, so the emission peaks at 1.33 eV. Of that relaxation, 0.03 eV is the correction for the cell's size, mostly for the ions' polarisation beyond it. The motion and its forces are only those within the cell. By the forces that set off that motion, the phonons' mean energy is 31 meV, and so the Huang–Rhys factor is 3.8. That makes the band 0.14 eV wide at half its height in the cold, and 0.20 eV at 300 K. The two states' parabolas cross 3.7 eV up, which is the classical barrier to capture without light. Any error in HSE06's gap passes into these energies.", "With the Fermi level at the valence-band top, Si on Zn's site and a distant vacancy of Si together cost 0.5 eV less, so there this vacancy may turn into such a pair.", "These numbers aren't settled, and are only for information. With the Fermi level at the valence-band top, the formation energy came out at 2.33 eV or less at a charge of 0. A bound isn't a run's energy, but that of the next charge with a weakly bound carrier added.", "With the Fermi level at the valence-band top, the formation energy is 2.85 eV at a charge of +1. By these runs that charge is never stable, and in a larger cell the defect may not keep it.", "With the Fermi level less than 0.43 eV below the conduction-band bottom its energy is below zero, so it would form until it had pushed the Fermi level back."]}, "run_times": {"this_property": ["Our DFT code, r²SCAN single point (8 atoms, 75 k-points): 4 s on 4 vCPUs (AMD EPYC).", "Our DFT code, HSE06 single point with band energies (8 atoms, 5×5×5 k-mesh, bands at 3 k-points): 44 s on 16 vCPUs (AMD EPYC).", "Our DFT code, r²SCAN single point with band energies (8 atoms, 5×5×5 k-mesh, bands at 4 k-points): 4 s on 4 vCPUs (AMD EPYC).", "Our DFT code, r²SCAN DFPT Γ-point phonons, permittivity and Born charges with their ground state (8 atoms, 147 k-points, 9×9×9 k-mesh for the density and further k-points of its own for the field's response): 49 s on 16 vCPUs (AMD EPYC).", "pydefect, finite-size charge corrections, 11 runs: 2 to 3 s each on 4 vCPUs, summing to 24 s.", "Its runs, timed or not, include those on the perfect crystal, and any on an element, but not those behind its hull of competing phases."]}}